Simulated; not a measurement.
{"formula": "SrSnO3", "space_group": "I4/mcm", "property": "orbital make-up of the electronic states", "method": {"name": "r²SCAN, with Löwdin's projections of the states", "program": "our DFT code", "known_error": "In our tests on 61 crystals, our DFT code and VASP agreed within 0.05 eV on a centre and 1 point on a share nine times in ten, but another choice of orbitals often changes a share by 10 to 60% of itself, and typically moves a centre by 0.1 eV, or by 0.3 for an early metal's d and 0.7 for a metal's p."}, "notes": ["Our DFT code projects the states on free atoms' orbitals, made orthogonal by Löwdin's method, and our own script averages over energy, so counts and shares are approximate.", "A shell's centre is the mean energy of the middle 80% of its filled states, over all its element's atoms, and its marks are the means around their 10% and 90% points. Its count includes its share of the bonds, so a formally empty shell has one too.", "What a shell has below the lowest energy that is counted, as in the 2s bands of N, O and F, is left out, so its count can be short.", "Energies are from the valence-band top, and states are counted down to −12 eV, or −17 for Sn 5s. A shell may have gaps between its marks, so its centre is a mean and needn't be a level. Weight in a distant band can pull a mark far out, and the centre too.", "The shares of the highest filled and the lowest empty state are means over any states that are degenerate with them. Those within 0.3 eV can differ, since a flatter band nearby can outweigh that state.", "The rest of the states lies in shells that aren't named, such as most elements' outer s, or in no orbital, as between the atoms. Most metals' empty p shells aren't projected on, so their neighbours' counts and shares take in part of that weight.", "The empty d shell of Sr is projected on for the shares, and not for the counts.", "The d shell of Sr is wide enough to take in part of the neighbours' states, so its weight in the filled states can be too high.", "These states are calculated without spin–orbit coupling, which would split Sn 5p.", "The remaining notes are on the crystal's structure and ground state.", "A real form can lie above another if it is made at high pressure or temperature. DFT can also misrank two forms, as r²SCAN puts rutile above anatase, and hcp Co above bcc.", "The gap in r²SCAN is typically 20 to 30% too narrow, by our tests."], "structure": {"cell": {"a": 5.675, "c": 8.225}, "sites": [["Sr", "4b", 0, 0.5, 0.25], ["Sn", "4c", 0, 0, 0], ["O", "4a", 0, 0, 0.25], ["O", "8h", 0.1978, 0.6978, 0]], "relaxed_in": "r²SCAN", "starting_structure": "a calculated one from the Materials Project"}, "values": {"filled_shells": {"Sn 5s": {"electrons_per_atom": 0.6, "centre_eV": -6.54, "lower_mark_eV": -9.6, "upper_mark_eV": -4.1}, "Sn 5p": {"electrons_per_atom": 0.9, "centre_eV": -3.65, "lower_mark_eV": -5.6, "upper_mark_eV": -1.8}, "O 2p": {"electrons_per_atom": 5.2, "centre_eV": -1.67, "lower_mark_eV": -4.6, "upper_mark_eV": -0.4}}, "shares_within_0.3_eV_of_the_valence_band_top_percent": {"O 2p": 96, "Sr 4d": 2, "the rest": 1}, "shares_within_0.3_eV_of_the_conduction_band_bottom_percent": {"Sn 5s": 49, "O 2p": 16, "Sr 4d": 1, "Sn 5p": 1, "the rest": 33}, "shares_of_the_highest_filled_state_percent": {"O 2p": 97, "Sr 4d": 3, "the rest": 1}, "shares_of_the_lowest_empty_state_percent": {"Sn 5s": 50, "O 2p": 14, "Sr 4d": 1, "the rest": 35}}, "ground_state": {"method": "r²SCAN", "program": "our DFT code", "energy_above_hull_meV_per_atom": 7, "magnetic_order": "none"}, "notes_on_the_results": {"notes": ["The remaining notes are on the crystal's structure and ground state.", "The crystal lies 7 meV per atom above another structure of this formula, a measured one (COD 9014162) in space group Pnma."]}, "run_times": {"this_property": ["Our DFT code, r²SCAN single point with density of states, 2 runs (10 atoms, 6×6×6 k-mesh, 14×14×14 k-mesh for the density of states): 7 to 10 s each on 16 vCPUs (AMD EPYC).", "Of these, the runs added for the analysis of the shells used 1.9 vCPU-minutes.", "Of these, the runs added for the analysis of the band edges used 2.7 vCPU-minutes."]}}